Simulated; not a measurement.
{"film": "amorphous In–Ga–Zn oxide (In:Ga:Zn = 5:1:3)", "defect": "an oxygen vacancy", "method": "Plane-wave PAW DFT in VASP 6.6.1, with the potentials In_d, Ga_d_GW, Zn, O and H, at 450 eV, in a periodic amorphous cell of about 72 metal atoms, made self-consistent at the one k-point (¼, ¼, ¼). Each run begins with a rough one in PBEsol, which in a charged cell gives a BRMIX warning, as it starts from neutral atoms. Every run is a single point at a structure that r²SCAN relaxed in our DFT code, in a cell that a learned potential had quenched. A defect's structure is a minimum from a search about one site. It needn't be the lowest there, nor its charge the stable one. The cell has one defect for about 100 O, and a uniform background cancels any charge. Its O are matched to the perfect film's by the least movement, which also names any vacant site, and a distance from the defect is from the nearest of that site and its H. r²SCAN and LAK are meta-GGAs, and HSE06 is a screened hybrid. A shift is a core electron's binding energy, as XPS sees it, less its element's mean in the perfect cell. An initial-state shift has no hole, and is that of the depth of r²SCAN's 1s level, for the metals too. A shift with the hole comes from the cost in total energy of taking an electron from one atom's O 1s, In 3d, Ga 2p or Zn 2p shell and out of the cell, while the valence electrons relax, without spin, and the atoms and the other core electrons are held. That cost less the 1s level's depth is set against its mean over eight O, or two atoms of that metal, drawn at random from the perfect cell, and the difference is added to the initial-state shift. A defect's cell is aligned with the perfect one on the levels of the half of the atoms that lie furthest from the defect. The atoms described are any hydroxyl's O, the nearest metal to any H on metal and, where electrons are trapped, the nearby metal or pair of metals whose spheres gain most s electrons in r²SCAN. Beside an H, those must also match the metals that hold the electrons in our DFT code. If that leaves no O or no metal, the most changed one is added, which is that within 4 Å whose 1s level the defect moves most, up or down. In, Ga and Zn count as bonded to O within 2.65, 2.35 and 2.5 Å, and to H within 2.45, 2.2 and 2.25, and H to O within 1.3.", "film's_making": "The film is modelled by 6 cubic, periodic and stoichiometric cells of 168 atoms, with no surface and no hydrogen of their own. A learned potential cooled each from a melt, at 10 K/ps from 1,900 to 700 K, at no pressure. 2 more of this film's cells were dropped for beginning to crystallise. r²SCAN relaxed the cells to zero pressure, though a cube keeps a shear stress of about 1 GPa, and aged them: it put a vacancy (neutral, and +2) or a proton at each O, or a hydride beside each metal atom, relaxed, undid that and relaxed again, and kept any form that was over 0.04 eV lower with no O–O or metal–metal bond. A wider search can still find lower ones. A sputtered or ALD film isn't made so, and its structure may differ.", "known_errors": "An initial-state shift can have the wrong sign beside a defect: in our first 450 or so defects, r²SCAN's hole added 0.4 to 1.0 eV at a hydroxyl, and took 0.3 to 1.0 eV from a metal with trapped electrons, 0.2 ± 0.1 from a hydride's metal and 0.1 ± 0.2 from an O beside a vacancy. Beside a charged defect that was alone, with no free carriers, the shifts would be roughly 0.2 eV higher for each positive charge and lower for each negative one, which can be 100% of them, and that isn't added. The few drawn atoms leave the zero of the shifts with a hole unsure by about 0.04 eV, or 8% of a shift of 0.5 eV. In five defects' cells, a cutoff of 600 eV or four k-points moved r²SCAN's shifts by at most 0.01 eV, or 2% of their mean size. Between gases, such shifts were within about 5% of those of PySCF with all electrons, though each metal had only two or three gases. No larger cell was tried, and no second code has repeated a film.", "lab_check": "Against hydroxyls' measured O 1s shifts in eight crystalline hydroxides and oxyhydroxides, r²SCAN's were 14% (0.16 eV) off on average, mostly too small, which passes our bar of 25%. LAK's and HSE06's were 12% off. In amorphous InGaZnO₄, ZnGa₂O₄ and ZnAl₂O₄, seven separations of O 1s from a metal's line, less the same in that metal's own oxide, were 92% (0.23 eV) off in r²SCAN, which misses that bar, though the sources themselves scatter by 0.1 to 0.3 eV. The shifts of metal–metal bonds in GaSe and InSe had the right sign and were 33% too small, but are too few for a test. No shift at a vacancy or a hydride was checked.", "series": "XPS shifts: oxygen vacancies in amorphous In–Ga–Zn oxide (In:Ga:Zn = 5:1:3)", "cell": {"name": "cell 6, site 130", "atoms_with_no_defect": "In40 Ga8 Zn24 O96", "side_Å": 12.89, "film's_density_g/cm³": 6.31}, "charge": "+2", "metals_about_the_vacant_site_in_the_perfect_film": "InZn3", "atoms_within_4_Å_of_the_defect_or_described_below,_by_their_numbers_in_this_cell,_xyz_in_Å": "the vacant site: 0.00 0.00 0.00; O 119: 1.07 -0.05 -1.72; Zn 58: -0.15 -1.52 -1.52; In 38: -0.12 1.67 -1.37; O 145: 1.34 -0.67 1.70; Zn 50: 2.19 -0.61 -0.08; Zn 48: -0.43 -0.44 2.25; O 152: -1.93 -0.47 -1.46; O 94: 0.91 2.67 0.17; In 28: -2.77 0.43 0.38; O 80: -2.15 -0.98 1.76; O 164: -1.12 -2.76 -0.40; O 75: -2.16 2.14 -0.92; O 130: -0.62 1.42 2.88; O 111: 3.50 0.85 0.10; In 20: 0.58 2.97 2.22; O 158: -0.84 1.30 -3.43; O 91: 2.86 -2.41 -0.51; Zn 57: -2.58 -2.38 -1.72", "atoms": [{"line": "O 1s of atom 119", "is": "the most changed O within 4 Å", "neighbours_(and_how_many_O_each_metal_has)": "Zn at 1.92 Å (4 O), Zn at 2.06 Å (4 O), In at 2.13 Å (5 O), In at 2.37 Å (6 O)", "from_the_defect_Å": 2.03, "in_the_perfect_film": "In at 2.12 Å (6 O), In at 2.24 Å (6 O), In at 2.24 Å (6 O), Zn at 2.48 Å (5 O)", "moved_from_there_Å": 0.79, "initial-state_shift_in_r²SCAN_eV": 0.88, "of_which_the_change_from_the_perfect_film_eV": 0.97, "shift_with_the_hole_eV": {"r²SCAN": 0.69, "LAK": 0.7, "HSE06": 0.72}}, {"line": "Zn 2p of atom 48", "is": "the most changed metal within 4 Å", "neighbours": "O at 1.87, 1.87 and 1.98 Å; nearest metal In at 3.12 Å", "from_the_defect_Å": 2.34, "in_the_perfect_film": "O at 1.90, 1.92, 2.01 and 2.10 Å; nearest metal In at 2.96 Å", "moved_from_there_Å": 0.23, "initial-state_shift_in_r²SCAN_eV": 0.71, "of_which_the_change_from_the_perfect_film_eV": 0.82, "shift_with_the_hole_eV": {"r²SCAN": 0.66, "LAK": 0.67, "HSE06": 0.72}}], "other_atoms_within_4_Å": {"columns": "the atom (and its neighbours), its distance from the defect in Å, its initial-state shift in r²SCAN, and the change in that from the perfect film, in eV", "rows": ["Zn 58 (4 O) 2.16 0.63 0.22", "In 38 (5 O, was 6 O) 2.17 0.35 0.44", "O 145 (GaZn2) 2.27 0.28 0.46", "Zn 50 (4 O, was 5 O) 2.27 0.22 0.21", "O 152 (In2Zn2) 2.46 0.14 0.40", "O 94 (In4) 2.82 0.22 0.20", "In 28 (5 O) 2.83 -0.09 0.22", "O 80 (In2Zn) 2.95 0.05 0.43", "O 164 (In2Zn2) 3.01 -0.08 0.20", "O 75 (In3Zn) 3.18 0.32 0.33", "O 130 (In2Zn2) 3.27 0.32 0.04", "O 111 (In3Zn) 3.61 0.26 0.18", "In 20 (5 O) 3.75 -0.18 -0.01", "O 158 (In4) 3.76 0.28 0.14", "O 91 (In2Zn2) 3.77 0.03 0.10", "Zn 57 (4 O) 3.91 0.38 0.35"]}, "initial-state_shifts_in_r²SCAN_of_the_cell's_95_O": {"mean_change_from_the_perfect_film_of_the_11_within_4_Å_eV": 0.31, "greatest_eV": {"here": 0.88, "at_the_same_sites_in_the_perfect_film": 0.65}, "number_over_+0.8_eV": {"here": 1, "at_the_same_sites_in_the_perfect_film": 0}}, "rough_addition_to_the_shifts_beside_the_defect_if_it_were_alone,_with_no_background_or_free_carriers,_as_a_point_charge_in_the_film's_calculated_static_permittivity_eV": 0.36, "mean_seconds_for_one_hole_on_16_vCPUs,_with_the_last_two_starting_from_r²SCAN's_orbitals": {"the start in PBEsol": 228, "r²SCAN": 382, "LAK": 420, "HSE06": 2524}, "run_times": ["r²SCAN ground state, with core levels and field gradients, in VASP, 2 runs (167 to 168 atoms): 766 to 793 s each on 16 vCPUs (AMD EPYC, Intel Xeon).", "single points with a core hole in r²SCAN, then LAK, then HSE06, in VASP, 2 runs (167 atoms): 3,429 to 3,681 s each on 16 vCPUs (AMD EPYC, Intel Xeon).", "LAK ground state, with core levels and field gradients, in VASP (167 atoms): 724 s on 16 vCPUs (Intel Xeon).", "HSE06 ground state, with core levels and field gradients, in VASP (167 atoms): 3,035 s on 16 vCPUs (Intel Xeon)."]}